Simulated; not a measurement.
{"formula": "Zn3PBr2F", "space_group": "Pm", "property": "electric field gradients and quadrupole couplings", "method": {"name": "r²SCAN+rVV10", "program": "dft", "known_error": "In our tests on 74 crystals, 83 quadrupole couplings of various elements lay typically 10% from the measured ones, and within 25% four times in five, though small ones can be far off."}, "notes": ["The gradients are for atoms at rest. Vzz is the tensor's principal value of largest size. A coupling is the size of eQVzz/h, for the isotope's tabulated quadrupole moment Q (Stone, IAEA, INDC(NDS)-0833, 2021). A site's number counts its element's sites in the structure's order.", "The remaining notes are on the crystal's structure and ground state.", "The gap in r²SCAN+rVV10 is typically 20 to 30% too narrow, by our tests."], "caution": "Some of these results are doubtful; see the notes after them.", "structure": {"cell": {"a": 6.433, "b": 3.988, "c": 6.893, "beta": 96.46}, "sites": [["Zn", "1a", 0, 0, 0], ["Zn", "1a", 0.4956, 0, 0.7491], ["Zn", "1b", 0.0287, 0.5, 0.5875], ["P", "1a", 0.1433, 0, 0.7153], ["Br", "1b", 0.0803, 0.5, 0.2174], ["Br", "1b", 0.6265, 0.5, 0.5585], ["F", "1a", 0.6969, 0, 0.9733]], "relaxed_in": "r²SCAN+rVV10", "starting_structure": "a calculated one, made by putting other elements into a structure from the Materials Project or the Crystallography Open Database and relaxing it with the learned potential PET-OMat"}, "values": {"sites": {"Zn1": {"Vzz_1e21_V_per_m2": -7.62, "asymmetry": 0.35, "isotope": "67Zn", "quadrupole_coupling_size_MHz": 22.5, "highest_NQR_line_MHz": 6.59}, "Zn2": {"Vzz_1e21_V_per_m2": -9.96, "asymmetry": 0.25, "isotope": "67Zn", "quadrupole_coupling_size_MHz": 29.4, "highest_NQR_line_MHz": 8.7}, "Zn3": {"Vzz_1e21_V_per_m2": -12.9, "asymmetry": 0.38, "isotope": "67Zn", "quadrupole_coupling_size_MHz": 37.9, "highest_NQR_line_MHz": 11.1}, "P": {"Vzz_1e21_V_per_m2": 1.27, "asymmetry": 0.98}, "Br1": {"Vzz_1e21_V_per_m2": -23.4, "asymmetry": 0.04, "Vzz_axis": "along a", "isotope": "79Br", "quadrupole_coupling_size_MHz": 175, "highest_NQR_line_MHz": 87.3}, "Br2": {"Vzz_1e21_V_per_m2": -14.5, "asymmetry": 0.07, "Vzz_axis": "at 62° to its shortest bond (to Zn)", "isotope": "79Br", "quadrupole_coupling_size_MHz": 108, "highest_NQR_line_MHz": 54.1}, "F": {"Vzz_1e21_V_per_m2": 10.7, "asymmetry": 0.33}}}, "ground_state": {"method": "r²SCAN+rVV10", "program": "dft", "energy_above_hull_meV_per_atom": 57, "magnetic_order": "none"}, "notes_on_the_results": {"notes": ["By Löwdin's projections, Br1's p orbital along the axis of Vzz holds 1.97 electrons, and the two across it 1.83 each on average; Br2's p orbital along the axis of Vzz holds 1.94 electrons, and the two across it 1.85 each on average. These counts move charge from anions to cations, so they compare only between sites with like neighbours, and to about 0.03 electron. In our tests an imbalance of under 0.2 electron followed the gradient poorly.", "Where the asymmetry is near 1, Vzz's sign and axis say little."]}, "run_times": {"this_property": ["r²SCAN+rVV10 single point with electric field gradients (7 atoms, 240 k-points): 38 s on 4 vCPUs (Intel Xeon).", "r²SCAN+rVV10 single point (7 atoms, 240 k-points): 25 s on 4 vCPUs (Intel Xeon).", "Together these used 4.2 vCPU-minutes."]}}